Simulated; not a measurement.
{"formula": "TiPt2", "space_group": "Cmcm", "property": "electric field gradients and quadrupole couplings", "method": {"name": "r²SCAN", "program": "dft", "known_error": "These runs use's own PAW data, which differ from the ground state's."}, "notes": ["The gradients are for atoms at rest. Vzz is the tensor's principal value of largest size. A coupling is the size of eQVzz/h, for the isotope's tabulated quadrupole moment Q (Stone, IAEA, INDC(NDS)-0833, 2021).", "Spin–orbit coupling is left out, which can move the gradients at and beside Pt. In our tests it moved some heavy elements' by next to nothing, and Bi's in Bi₂Se₃ by over half.", "We haven't compared a gradient at Pt with measurement, so the known error doesn't cover it."], "caution": "Some of these results are doubtful; see the notes after them.", "values": {"sites": {"Ti": {"Vzz_1e21_V_per_m2": 0.79, "asymmetry": 0.71, "isotope": "49Ti", "quadrupole_coupling_size_MHz": 4.73, "highest_NQR_line_MHz": 0.959}, "Pt": {"Vzz_1e21_V_per_m2": -16.5, "asymmetry": 0.14, "Vzz_axis": "along its bonds to Pt and Ti"}}}, "structure": {"cell": {"a": 8.462, "b": 4.766, "c": 4.591}, "sites": [["Ti", "4c", 0, 0.2179, 0.25], ["Pt", "8g", 0.1617, 0.6932, 0.25]], "relaxed_in": "r²SCAN", "starting_structure": "a calculated one from the Alexandria database"}, "ground_state": {"method": "r²SCAN", "program": "dft", "energy_above_hull_meV_per_atom": 60, "magnetic_order": "none"}, "notes_on_the_results": {"notes": ["Among the atoms of Pt, Vzz lies along 2 different directions.", "By Löwdin's projections in the DFT code, Pt's d orbitals hold 8.99 electrons, and dxy + dx²−y² − (dxz + dyz)/2 − dz² is −0.04, with z along the axis of Vzz. These counts move charge from anions to cations, so they compare only between sites with like neighbours, and to about 0.03 electron. A positive imbalance makes Vzz more positive, but uneven p orbitals, which aren't counted, often outweigh it.", "The gradient at Pt is what is left of large parts that cancel.", "At Ti, a coarser mesh of k-points may change the gradient by up to a quarter, or by 0.04 × 10²¹ V/m² where it is small.", "The remaining notes are on the crystal's structure and ground state.", "Another structure of this formula, one built by analogy with a form of TiPd₂, in space group Immm, lies 16 meV per atom below the crystal."]}, "run_times": {"this_property": ["r²SCAN single point with electric field gradients (6 atoms, 4,320 k-points): 66 s on 4 vCPUs (Intel Xeon).", "r²SCAN single point with electric field gradients on a coarser k-mesh as a check (6 atoms, 2,000 k-points): 21 s on 4 vCPUs (Intel Xeon).", "r²SCAN single point (6 atoms, 972 k-points): 55 s on 4 vCPUs (Intel Xeon).", "Together these used 9.5 vCPU-minutes."]}}